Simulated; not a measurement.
{"formula": "Pd4AuSb", "space_group": "C2/m", "property": "electric field gradients and quadrupole couplings", "method": {"name": "r²SCAN", "program": "our DFT code", "known_error": "These runs use's own PAW data, which differ from the ground state's."}, "notes": ["The gradients are for atoms at rest. Vzz is the tensor's principal value of largest size. A coupling is the size of eQVzz/h, for the isotope's tabulated quadrupole moment Q (Stone, IAEA, INDC(NDS)-0833, 2021). A site's number counts its element's sites in the structure's order.", "Spin–orbit coupling is left out, which can move the gradients at and beside Au and Sb. In our tests it moved some heavy elements' by next to nothing, and Bi's in Bi₂Se₃ by over half."], "caution": "Some of these results are doubtful; see the notes after them.", "values": {"sites": {"Pd1": {"Vzz_1e21_V_per_m2": -4.4, "asymmetry": 0.24, "isotope": "105Pd", "quadrupole_coupling_size_MHz": 70.2, "highest_NQR_line_MHz": 20.8}, "Pd2": {"Vzz_1e21_V_per_m2": -3.77, "asymmetry": 0.7, "isotope": "105Pd", "quadrupole_coupling_size_MHz": 60.1, "highest_NQR_line_MHz": 16.7}, "Au": {"Vzz_1e21_V_per_m2": 15.9, "asymmetry": 0.44, "Vzz_axis": "along c (towards a neighbouring Sb)", "isotope": "197Au", "quadrupole_coupling_size_MHz": 210, "highest_NQR_line_MHz": 108}, "Sb": {"Vzz_1e21_V_per_m2": 11.3, "asymmetry": 0.51, "isotope": "121Sb", "quadrupole_coupling_size_MHz": 149, "highest_NQR_line_MHz": 42.7}}}, "structure": {"cell": {"a": 8.884, "b": 3.981, "c": 5.82, "beta": 109.09}, "sites": [["Pd", "4i", 0.335, 0, 0.1699], ["Pd", "4i", 0.3335, 0, 0.6661], ["Au", "2a", 0, 0, 0], ["Sb", "2c", 0, 0, 0.5]], "relaxed_in": "r²SCAN", "starting_structure": "a calculated one from the Alexandria database"}, "ground_state": {"method": "r²SCAN", "program": "our DFT code", "energy_above_hull_meV_per_atom": 55, "magnetic_order": "none"}, "notes_on_the_results": {"notes": ["By Löwdin's projections in our DFT code, Au's d orbitals hold 9.70 electrons, and dxy + dx²−y² − (dxz + dyz)/2 − dz² is +0.04, with z along the axis of Vzz. These counts move charge from anions to cations, so they compare only between sites with like neighbours, and to about 0.03 electron. A positive imbalance makes Vzz more positive, but uneven p orbitals, which aren't counted, often outweigh it.", "The gradient at Pd1 and Pd2 is what is left of large parts that cancel. In our repeats of gradients over 0.3 × 10²¹ V/m² that passed our other checks, our DFT code's and VASP's sizes differed by over a quarter at 3 of 36 sites of Pd.", "The gradient at Au is less sure than the known error says. Those of linear gold(I) were 11 to 38% too small, and those of square-planar gold(III) up to 1.9 mm/s off, most of all where the measured one is near zero.", "At Pd1, Pd2 and Sb, a coarser mesh of k-points may change the gradient by up to a quarter, or by 0.04 × 10²¹ V/m² where it is small."]}, "run_times": {"this_property": ["Our DFT code, r²SCAN single point with electric field gradients (6 atoms, 4,500 k-points): 76 s on 16 vCPUs (Intel Xeon).", "Our DFT code, r²SCAN single point with electric field gradients on a coarser k-mesh as a check (6 atoms, 1,920 k-points): 75 s on 4 vCPUs (Intel Xeon).", "Our DFT code, r²SCAN single point (6 atoms, 972 k-points): 74 s on 4 vCPUs (Intel Xeon).", "Together these used 30 vCPU-minutes."]}}